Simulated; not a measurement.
{"formula": "ZrGa3", "space_group": "I4/mmm", "property": "Bader charges", "method": {"name": "r²SCAN, with Bader's analysis of the density", "program": "our DFT code", "known_error": "In our tests on over 100 crystals, our DFT code's and VASP's mean charges of an element differed by 0.01 e in the median, and by about 0.3 e at most, in perchlorates, where our DFT code's match a calculation with all the electrons."}, "notes": ["Sites are numbered by element in the order of the structure's list, and are given only where an element's atoms differ by 0.05 e or more.", "A Bader charge is not an oxidation state: in a salt it's usually smaller, and in an alloy it also counts how the atoms share the space.", "Our own script averages the atoms' charges, and gives any maximum of the density on a bond between two like atoms of a non-metal or metalloid to those atoms.", "Electrons between the atoms, as in an electride, count as an atom's unless the density has a maximum there."], "caution": "The crystal's structure or ground state is in some doubt; see the notes after the results.", "structure": {"cell": {"a": 3.883, "c": 9.12}, "sites": [["Zr", "2a", 0, 0, 0], ["Ga", "2b", 0, 0, 0.5], ["Ga", "4d", 0, 0.5, 0.25]], "relaxed_in": "r²SCAN", "starting_structure": "a calculated one from the Materials Project"}, "values": {"mean_charges_e": {"Zr": 1.28, "Ga": -0.43}, "charges_of_unlike_sites_e": {"Ga1": -0.51, "Ga2": -0.38}, "mean_basin_volumes_Å3": {"Zr": 15.0, "Ga": 17.9}}, "ground_state": {"method": "r²SCAN", "program": "our DFT code", "energy_above_hull_meV_per_atom": 12, "magnetic_order": "none"}, "notes_on_the_results": {"notes": ["The remaining notes are on the crystal's structure and ground state.", "The crystal lies 12 meV per atom above another structure of this formula, one from the Materials Project in space group I4/mmm too but with its atoms arranged differently."]}, "run_times": {"this_property": ["Our DFT code, r²SCAN single point with Bader charges (4 atoms, 3,200 k-points): 11 s on 4 vCPUs (AMD EPYC)."]}}